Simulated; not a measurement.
{"formula": "Pt3Cu8", "space_group": "C2/m", "property": "orbital make-up of the electronic states", "method": {"name": "r²SCAN, with Löwdin's projections of the states", "program": "our DFT code", "known_error": "In our tests on 61 crystals, our DFT code and VASP agreed within 0.05 eV on a centre and 1 point on a share nine times in ten, but another choice of orbitals often changes a share by 10 to 60% of itself, and typically moves a centre by 0.1 eV, or by 0.3 for an early metal's d and 0.7 for a metal's p."}, "notes": ["Our DFT code projects the states on free atoms' orbitals, made orthogonal by Löwdin's method, and our own script averages over energy, so counts and shares are approximate.", "A shell's centre is the mean energy of the middle 80% of its filled states, over all its element's atoms, and its marks are the means around their 10% and 90% points. Its count includes its share of the bonds, so a formally empty shell has one too.", "Energies are from the Fermi level, and states are counted down to −12 eV. A shell may have gaps between its marks, so its centre is a mean and needn't be a level. Weight in a distant band can pull a mark far out, and the centre too.", "Densities of states are of both spins, and are converged to about 5%, except beside narrow peaks and in dips. Those at the Fermi level are averaged over about 0.1 eV, so beside a steep edge they take in its tail.", "These states are calculated without spin–orbit coupling, which would split Pt 5d."], "caution": "Some of these results are doubtful; see the notes after them.", "values": {"filled_shells": {"Pt 5d": {"electrons_per_atom": 9.3, "centre_eV": -3.24, "lower_mark_eV": -5.4, "upper_mark_eV": -0.8}, "Cu 3d": {"electrons_per_atom": 9.8, "centre_eV": -2.65, "lower_mark_eV": -4.5, "upper_mark_eV": -1.2}}, "states_at_the_fermi_level_per_eV_per_atom": 0.3, "mean_states_per_eV_per_atom_in_ranges_from_the_fermi_level": {"−1.5 to 0 eV": 1.19, "−0.3 to 0 eV": 0.3, "0 to 0.3 eV": 0.29, "0 to 1.5 eV": 0.28}, "shares_at_the_fermi_level_percent": {"Cu 3d": 29, "Pt 5d": 28, "the rest": 43}, "states_at_the_fermi_level_per_eV_per_atom_of_its_element": {"Pt 5d": 0.3, "Cu 3d": 0.12}}, "structure": {"cell": {"a": 8.207, "b": 3.705, "c": 9.48, "beta": 105.57}, "sites": [["Pt", "2a", 0, 0, 0], ["Pt", "4i", 0.0931, 0, 0.641], ["Cu", "4i", 0.1813, 0, 0.2712], ["Cu", "4i", 0.2735, 0, 0.91], ["Cu", "4i", 0.3618, 0, 0.545], ["Cu", "4i", 0.4541, 0, 0.1808]], "relaxed_in": "r²SCAN", "starting_structure": "a calculated one from the Alexandria database"}, "ground_state": {"method": "r²SCAN", "program": "our DFT code", "energy_above_hull_meV_per_atom": 16, "magnetic_order": "none"}, "notes_on_the_results": {"notes": ["Within 1.5 eV of the Fermi level the density of states, per eV and atom and averaged over about 0.1 eV, is highest (2.18) at −1.00 eV. Within 1.5 eV of the Fermi level it is lowest (0.25) at the upper end of that range.", "The rest of the states lies in shells that aren't named, such as most elements' outer s, or in no orbital, as between the atoms. At the Fermi level it is so large that the named shells are a poor description. Most metals' empty p shells aren't projected on, so their neighbours' counts and shares take in part of that weight."]}, "run_times": {"this_property": ["Our DFT code, r²SCAN single point with density of states (11 atoms, 11×11×11 k-mesh, 20×20×20 k-mesh for the density of states): 3.0 min on 16 vCPUs (AMD EPYC)."]}}